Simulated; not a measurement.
{"material": "amorphous Ge₅₀Se₂₄Te₁₇S₉", "nominal_atomic_percent": {"Ge": 50.0, "S": 9.0, "Se": 24.0, "Te": 17.0}, "how_its_cells_were_made": "A learned potential (a NEP) cooled 6 melts of about 100 atoms (starting temperature 1200 K) at 0.7 K/ps, under 0.3 GPa, and another, PET-MAD, annealed them. VASP, in r²SCAN+rVV10 without spin, then relaxed each glass's atoms and volume at 0 K. The melts were cooled under a load, which was chosen to bring six trial glasses near their measured densities. So fast a quench leaves more disorder than a real glass has, and the composition may really crystallise or unmix.", "cell": "Number 3 of 6. One cell's values scatter about the glass's.", "atoms_in_the_cell": {"Ge": 50, "S": 9, "Se": 24, "Te": 17}, "structure": {"method": "A learned potential's quench, last relaxed in r²SCAN+rVV10 by our DFT code.", "cubic_cell_side_angstrom": 13.962, "positions_angstrom": {"Ge": [[10.12, 8.55, 1.0], [6.39, 9.48, 2.57], [4.42, 6.78, 1.24], [6.11, 8.44, 0.34], [13.17, 5.89, 12.04], [13.03, 9.32, 3.51], [0.32, 4.05, 10.63], [11.79, 9.67, 5.72], [12.16, 11.23, 7.71], [8.93, 1.44, 10.64], [8.59, 0.87, 5.48], [4.92, 11.4, 2.76], [10.08, 7.59, 11.22], [5.48, 1.4, 11.88], [8.84, 9.98, 2.56], [8.52, 5.46, 4.28], [8.08, 5.91, 11.28], [4.62, 0.89, 4.92], [12.25, 0.26, 10.24], [2.81, 1.88, 6.27], [13.35, 10.07, 9.61], [13.19, 12.99, 3.39], [1.63, 9.05, 3.38], [5.78, 7.88, 4.5], [2.13, 12.47, 12.72], [3.82, 0.39, 1.15], [13.08, 10.21, 12.17], [7.79, 10.36, 10.54], [0.45, 8.78, 13.86], [7.5, 7.35, 7.35], [9.49, 12.29, 3.09], [5.57, 6.23, 10.71], [7.17, 0.25, 9.18], [7.8, 11.04, 6.75], [11.84, 1.8, 13.34], [4.41, 12.38, 5.0], [12.7, 1.08, 1.72], [0.97, 4.88, 7.18], [2.66, 10.85, 1.97], [9.16, 1.77, 3.21], [13.12, 7.78, 8.68], [8.21, 3.75, 7.54], [12.0, 3.01, 5.47], [10.75, 0.73, 6.85], [1.69, 3.3, 3.43], [3.36, 5.7, 11.87], [2.73, 5.74, 4.2], [8.43, 3.45, 11.99], [10.72, 9.47, 12.75], [1.69, 12.48, 7.42]], "S": [[13.83, 3.43, 8.45], [2.57, 3.9, 10.67], [9.4, 9.0, 9.57], [1.0, 1.69, 4.97], [11.13, 12.75, 4.52], [5.22, 5.97, 3.2], [2.18, 12.07, 5.25], [9.9, 4.06, 5.73], [11.92, 6.43, 10.1]], "Se": [[1.37, 6.92, 8.27], [11.4, 2.79, 2.98], [2.65, 10.01, 13.7], [0.58, 2.62, 1.36], [6.92, 2.32, 13.54], [2.0, 7.1, 1.94], [13.63, 12.53, 12.43], [5.69, 12.92, 1.09], [7.69, 12.67, 4.72], [3.89, 4.77, 0.11], [6.73, 5.27, 6.1], [11.69, 7.52, 6.83], [9.26, 0.07, 1.51], [4.17, 2.03, 2.83], [6.46, 1.81, 6.09], [5.3, 11.42, 6.94], [8.8, 10.88, 12.74], [3.26, 4.21, 6.77], [13.72, 1.85, 11.71], [12.68, 11.04, 1.87], [10.47, 0.15, 12.14], [13.4, 13.16, 7.06], [8.8, 5.76, 8.83], [1.79, 13.07, 1.44]], "Te": [[10.61, 4.09, 13.31], [8.17, 6.76, 0.59], [5.84, 12.91, 11.13], [1.36, 7.55, 11.64], [2.89, 0.54, 8.5], [1.92, 10.57, 9.18], [11.86, 7.19, 2.44], [9.97, 12.51, 8.34], [5.78, 2.6, 9.59], [3.25, 8.52, 5.36], [5.1, 7.75, 8.57], [3.09, 1.64, 12.96], [10.74, 2.43, 9.04], [5.58, 8.79, 11.64], [13.8, 5.29, 4.86], [7.57, 3.6, 2.53], [9.28, 9.07, 5.0]]}}, "density": {"method": "The volume that VASP's r²SCAN+rVV10 gave after the learned potential's quench.", "known_error": "It was about 4% under the measured density in 32 chalcogenide glasses and films.", "g_per_cm3": 4.87}, "thermal_conductivity": {"method": "Calculated by the harmonic theory of Allen and Feldman, in r²SCAN+rVV10 without spin, by our plane-wave PAW DFT code. That relaxed the cell's atoms again at its volume, to 0.003 eV/Å, and found its force constants by perturbation theory, at 300 eV and Γ. They were interpolated to 4×4×4 wavevectors. The long-ranged forces of the Born charges are left out in this cell, where the filled and empty levels at that k-point, which may be a defect's, lie within 0.5 eV, and the levels there are smeared by 0.05 eV. A mode's diffusivity sums its couplings to the others by the heat flux, and we gave that sum's delta function a Gaussian's standard deviation of 0.42 meV, which is four spacings of the lower half of the modes. The modes have Bose–Einstein statistics, and the structure is frozen at every temperature. Anharmonicity, the long free paths of sound waves, any electrons' heat and a film's interfaces are left out.", "known_error": "It usually reads low, and it failed its check on changes. For about 35 chalcogenide glasses and films at room temperature, it gave a median of about 0.75 of the measured value, and 0.6 to 1.15 for eight in ten. Most bulk selenides read about 0.7, as did Ge₂Sb₂Te₅, the best-measured film, while one laboratory's films and two Te-rich glasses mostly read high. It followed the changes among bulk Ge–Ga–Se glasses, but among like tellurides it did worse than assuming none. Other temperatures are unchecked, and many such glasses soften or crystallise below 600 K.", "at_300_k_w_per_m_k": 0.186, "along_x_y_and_z_at_300_k_w_per_m_k": [0.204, 0.17, 0.184], "by_temperature_w_per_m_k": {"100 K": 0.167, "150 K": 0.178, "200 K": 0.183, "250 K": 0.185, "300 K": 0.186, "400 K": 0.188, "500 K": 0.188, "600 K": 0.188}}, "run_times": ["r²SCAN+rVV10 relaxation, perturbation theory and Allen–Feldman sums in our DFT code (100 atoms): 959 s on 16 vCPUs (Intel Xeon)."]}